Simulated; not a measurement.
{"formula": "SrGaGeH", "space_group": "P3m1", "property": "infrared spectrum", "method": {"name": "r²SCAN, from the harmonic vibrations at Γ and the Born charges", "program": "dft", "known_error": "In our tests of r²SCAN on 200 measured infrared and Raman lines of 41 crystals, half of the frequencies were within 1.6% and nine in ten within 7%, soft ones worst, but no intensity was compared with a measurement."}, "notes": ["By symmetry, the optical modes are 3A1 + 3E, seen in both Raman and infrared spectra.", "Only a few kinds of bond are examined in naming a mode's motion, so it may also stretch others.", "The lines are at their harmonic, transverse frequencies. Stability away from Γ wasn't calculated. Intensities are areas, averaged over directions and for a mole of the formula as it's written. A relative one has the largest as 100. Brackets give the direction of the field that is absorbed. Only the main shares of the kinetic energy are given."], "caution": "Some of these results are doubtful; see the notes after them.", "structure": {"cell": {"a": 4.212, "c": 4.993}, "sites": [["Sr", "1a", 0, 0, 0], ["Ga", "1b", "1/3", "2/3", 0.4447], ["Ge", "1c", "2/3", "1/3", 0.562], ["H", "1b", "1/3", "2/3", 0.0981]], "relaxed_in": "r²SCAN", "starting_structure": "a calculated one from the Materials Project"}, "values": {"infrared_active_lines": 6, "strongest_line_cm-1": 843, "its_intensity_km_per_mol": 3758, "total_intensity_km_per_mol": 7764, "highest_polar_longitudinal_frequency_cm-1": 1292, "lines": [{"frequency_cm-1": 116, "symmetry": "E (⊥ c)", "relative_intensity": 2, "raman_active": true, "kinetic_energy": "Sr 62%, Ge 20%, Ga 19%"}, {"frequency_cm-1": 125, "symmetry": "A1 (∥ c)", "relative_intensity": 4, "raman_active": true, "kinetic_energy": "Sr 58%, Ge 36%"}, {"frequency_cm-1": 163, "symmetry": "A1 (∥ c)", "relative_intensity": 0, "raman_active": true, "kinetic_energy": "Ga 63%, Ge 33%", "motion": "shifts GaH groups"}, {"frequency_cm-1": 250, "symmetry": "E (⊥ c)", "relative_intensity": 7, "raman_active": true, "kinetic_energy": "Ga 51%, Ge 49%", "motion": "stretches Ga–Ge"}, {"frequency_cm-1": 843, "symmetry": "E (⊥ c)", "relative_intensity": 100, "raman_active": true, "kinetic_energy": "H 99%", "motion": "turns GaH groups"}, {"frequency_cm-1": 1199, "symmetry": "A1 (∥ c)", "relative_intensity": 94, "raman_active": true, "kinetic_energy": "H 99%", "motion": "stretches Ga–H"}]}, "ground_state": {"method": "r²SCAN", "program": "dft", "energy_above_hull_meV_per_atom": 0, "magnetic_order": "none"}, "notes_on_the_results": {"notes": ["The second strongest line, at 1199 cm⁻¹, is 94% as strong as the strongest, so a small error could make them change places.", "The Born charges, as means over directions and each element's atoms, are 2.32 for Sr, 1.46 for Ga, −2.21 for Ge and −1.57 for H. A line's dipole needn't follow from the mean Born charges, since their principal values run from 1.02 to 1.67 for Ga.", "The remaining notes are on the crystal's structure and ground state.", "At its size, the gap in r²SCAN is typically 20 to 40% too narrow, by our tests, and can be under half the real one."]}, "run_times": {"this_property": ["r²SCAN DFPT Γ-point phonons, permittivity and Born charges with their ground state (4 atoms, 448 k-points, 1,089-point k-mesh for the density and further k-points of its own for the field's response): 49 s on 16 vCPUs (AMD EPYC)."]}}